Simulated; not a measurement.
{"formula": "RbInI3", "space_group": "P-1", "property": "relaxed structure and formation energy", "method": {"name": "r²SCAN+rVV10", "program": "our DFT code"}, "notes": ["A learned potential took the relaxation's first steps, and DFT finished it. No distortion of lower symmetry was looked for, except any that an order of spins or orbitals brings, so the crystal may be unstable against one.", "The values with spin–orbit coupling rest on a further run, with no atom moved. All the others leave it out. In our tests on six compounds, our DFT code and VASP differed by 0.01 eV per atom on average in the coupling's effect on the formation energy.", "The hull is built from a list of measured and predicted phases of these elements, in the same method. Most of those were relaxed by a learned potential and then loosely by DFT, which in a few left the potential's cell as it was.", "A label such as I1 counts that element's sites, in the structure's order.", "The formation energy is relative to bcc Rb, fcc In and solid I₂.", "The gap of a halide in r²SCAN+rVV10 is typically 25 to 35% too narrow, by our tests.", "With spin–orbit coupling a gap in r²SCAN+rVV10 is usually too narrow, so it needn't be nearer the real one than the gap without."], "caution": "Some of these results are doubtful; see the notes after them.", "values": {"formation_energy_eV_per_atom": -1.061, "energy_above_hull_meV_per_atom": 0, "cohesive_energy_eV_per_atom": 2.63, "band_gap_eV": 2.48, "gap_is_direct": true, "least_direct_gap_eV": 2.48, "density_g_per_cm3": 4.22, "volume_Å3_per_atom": 45.7, "magnetic_order": "none", "formation_energy_with_spin_orbit_eV_per_atom": -1.049, "band_gap_with_spin_orbit_eV": 2.36, "least_direct_gap_with_spin_orbit_eV": 2.36, "dimensions_of_bonding": 3, "is_polar": false, "nearest_neighbours_Å": {"In–I": 2.76, "In–In": 2.76, "Rb–I": 3.7}, "neighbours": {"Rb": "8 I (7 at 3.70 to 3.81 and 1 at 4.33 Å)", "In": "1 In at 2.76 Å and 3 I (1 at 2.76, 1 at 2.80 and 1 at 2.81 Å) [InI₃, with angles of 100 and 107°]", "I1": "1 In at 2.76 Å and 2 Rb at 3.71 and 3.73 Å", "I2": "1 In at 2.81 Å and 3 Rb (1 at 3.70, 1 at 3.71 and 1 at 3.81 Å)", "I3": "1 In at 2.80 Å and 3 Rb (1 at 3.77, 1 at 3.81 and 1 at 4.33 Å)"}, "lowest_mixture_of_other_formulas": [{"formula": "RbInI4", "space_group": "R3c", "share_of_atoms": 0.6, "formation_energy_eV_per_atom": -1.017, "structure_is_from": "the Materials Project"}, {"formula": "InI", "space_group": "Cmcm", "share_of_atoms": 0.2, "formation_energy_eV_per_atom": -0.522, "structure_is_from": "the Materials Project"}, {"formula": "RbI", "space_group": "Fm-3m", "share_of_atoms": 0.2, "formation_energy_eV_per_atom": -1.71, "structure_is_from": "the Materials Project"}], "energy_above_that_mixture_meV_per_atom": -4}, "structure": {"cell": {"a": 7.399, "b": 8.289, "c": 9.186, "alpha": 104.46, "beta": 97.33, "gamma": 118.83}, "sites": [["Rb", "2i", 0.1332, 0.2751, 0.3189], ["In", "2i", 0.328, 0.4012, 0.8653], ["I", "2i", 0.0793, 0.8045, 0.1007], ["I", "2i", 0.3275, 0.6555, 0.7129], ["I", "2i", 0.3564, 0.1377, 0.6255]], "relaxed_in": "r²SCAN+rVV10", "before_relaxation": {"source": "a guess, made by putting other elements into another crystal's structure, and relaxing or resizing it with learned potentials", "space_group": "P-1", "cell": {"a": 7.321, "b": 8.626, "c": 9.203, "alpha": 105.02, "beta": 97.93, "gamma": 114.41}, "sites": [["Rb", "2i", 0.1121, 0.2338, 0.3176], ["In", "2i", 0.3358, 0.4, 0.865], ["I", "2i", 0.055, 0.7825, 0.0912], ["I", "2i", 0.3199, 0.6246, 0.693], ["I", "2i", 0.3597, 0.1277, 0.6363]]}}, "notes_on_the_results": {"notes": ["Learned potentials relaxed some other structures of this formula and put them higher, and DFT didn't calculate them, so one may still be lower.", "No moments survive from a start with parallel spins.", "The band gap is direct, at the zone-boundary point k = (0, 0, 0.5). Here k is in the reciprocal axes of the conventional cell."], "on_the_method": {"known_error": "On compounds with a large volume per atom in our tests, it missed measured formation enthalpies by 0.06 eV per atom and volumes by 1.7% on average. Its competing phases and elements may have used any of our builds. Put on one zero, their energies agreed within 0.13 meV per atom in nine of ten, but about one magnetic run in fifty ended in another state."}}, "run_times": {"relaxation_and_ground_state": ["The learned potential PET-MAD, first guess at the structure, which DFT may not use (10 atoms): 11 s on 4 vCPUs (Intel Xeon).", "Our DFT code, r²SCAN+rVV10 single point (10 atoms, 3×3×3 k-mesh, spin-polarised): 7 s on 16 vCPUs (AMD EPYC).", "Our DFT code, r²SCAN+rVV10 single point (10 atoms, 18 k-points): 8 s on 4 vCPUs (AMD EPYC).", "Our DFT code, r²SCAN+rVV10 relaxation, 3 runs (10 atoms): from 4 s (3×3×3 k-mesh, 2 steps) to 13 s (3×3×3 k-mesh, 10 steps) on 16 vCPUs (AMD EPYC), summing to 29 s.", "Our DFT code, r²SCAN+rVV10 single point with band energies, 4 runs (10 atoms, 3×3×3 k-mesh): from 7 s (bands at 15 k-points) to 28 s (bands at 106 k-points) on 16 vCPUs, summing to 50 s.", "Our DFT code, r²SCAN+rVV10+SOC single point with band energies, 2 runs (10 atoms, 18 k-points): 10 s (bands at 12 k-points) and 20 s (with a search for the band edges over many further k-points) on 16 vCPUs.", "Together these used 32 vCPU-minutes."]}}